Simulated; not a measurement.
{"formula": "Ba2B6O9(OH)4", "space_group": "P2_1", "property": "relaxed structure and formation energy", "method": {"name": "r²SCAN", "program": "dft", "known_error": "On oxides and halides in our tests, it missed measured formation enthalpies by 0.07 eV per atom and volumes by 1% on average. Its competing phases and elements may have used any of our builds. Put on one zero, their energies agreed within 0.13 meV per atom in nine of ten, but about one magnetic run in fifty ended in another state."}, "notes": ["The hull is built from a list of measured and predicted phases of these elements, in the same method. Most of those were relaxed by a learned potential and then loosely by DFT, which in a few left the potential's cell as it was.", "A label such as Ba1 counts that element's sites, in the structure's order.", "The formation energy is relative to bcc Ba, H₂ molecules, α-rhombohedral B and O₂ molecules.", "Our list of phases has no other structure of this formula, so none was compared.", "The gap in r²SCAN is typically 20 to 30% too narrow, by our tests."], "values": {"formation_energy_eV_per_atom": -2.437, "energy_above_hull_meV_per_atom": 0, "cohesive_energy_eV_per_atom": 5.94, "band_gap_eV": 6.06, "gap_is_direct": true, "least_direct_gap_eV": 6.06, "density_g_per_cm3": 3.69, "volume_Å3_per_atom": 9.93, "magnetic_order": "none", "dimensions_of_bonding": 3, "is_polar": true, "nearest_neighbours_Å": {"H–O": 0.97, "B–O": 1.36, "Ba–O": 2.66}, "neighbours": {"Ba1": "10 O at 2.66 to 3.12 Å [1 more O at 3.70 Å]", "Ba2": "11 O at 2.78 to 3.14 Å [1 more O at 3.61 Å]", "H1 and H3": "1 O at 0.97 Å, facing 1 O at 2.01 to 2.19 Å (O–H···O 156 to 166°)", "H2 and H4": "1 O at 0.97 to 0.99 Å, facing 1 O at 1.75 to 1.97 Å (O–H···O 163 to 170°)", "B1, B2, B5 and B6": "4 O at 1.43 to 1.51 Å", "B3 and B4": "3 O at 1.36 to 1.39 Å", "O1, O3, O6 and O10": "2 B at 1.36 to 1.51 Å (119 to 122° apart) and 2 Ba at 2.66 to 3.08 Å", "O2, O5, O8 and O9": "2 B at 1.36 to 1.50 Å (112 to 127° apart) and 1 Ba at 2.81 to 3.04 Å", "O4, O7 and O11": "1 H at 0.97 Å, 1 B at 1.46 to 1.48 Å and 2 Ba at 2.81 to 3.12 Å", "O12": "1 H at 0.99 Å, 1 B at 1.48 Å and 1 Ba at 2.88 Å", "O13": "2 B at 1.38 and 1.50 Å (122° apart) and 2 Ba at 2.78 and 3.14 Å"}, "shortest_distances_of_other_pairs_Å": {"Ba–B": 3.3}, "lowest_mixture_of_other_formulas": [{"formula": "BaB2O3(OH)2", "space_group": "P2/c", "share_of_atoms": 0.52, "formation_energy_eV_per_atom": -2.376, "structure_is_from": "the Materials Project"}, {"formula": "Ba2B10O16[B(OH)3](OH)2·H2O", "space_group": "P-1", "share_of_atoms": 0.336, "formation_energy_eV_per_atom": -2.345}, {"formula": "BaB4O7", "space_group": "Pnma", "share_of_atoms": 0.144, "formation_energy_eV_per_atom": -2.807, "structure_is_from": "the Materials Project"}], "energy_above_that_mixture_meV_per_atom": -9}, "measured": ["Measured at an unlisted temperature: a = 6.828 Å, b = 8.706 Å, c = 8.441 Å and β = 100.61° (Wang et al., Inorganic Chemistry, 2012; COD 4328246). The relaxed volume is 0.7% larger. In the measured cell, the relaxed fractional coordinates put every atom but H within 0.04 Å of its measured place, and every H within 0.32 Å. A measured place of H is often rough, above all where it was found with X-rays, which hardly see H and put it too near the atom that it is bonded to.", "Measured: volume 9.86 Å³/atom (296 K, diffraction)."], "structure": {"cell": {"a": 6.837, "b": 8.721, "c": 8.474, "beta": 100.68}, "sites": [["Ba", "2a", 0.1952, 0, 0.2822], ["Ba", "2a", 0.2458, 0.1397, 0.7638], ["H", "2a", 0.184, 0.8017, 0.6051], ["H", "2a", 0.3228, 0.5477, 0.7381], ["H", "2a", 0.3789, 0.8387, 0.0062], ["H", "2a", 0.4416, 0.2692, 0.2095], ["B", "2a", 0.0721, 0.3544, 0.0574], ["B", "2a", 0.0955, 0.3638, 0.3667], ["B", "2a", 0.1403, 0.6344, 0.0527], ["B", "2a", 0.355, 0.5699, 0.4089], ["B", "2a", 0.367, 0.463, 0.9636], ["B", "2a", 0.4577, 0.2935, 0.4526], ["O", "2a", 0.0083, 0.5158, 0.0344], ["O", "2a", 0.0375, 0.2944, 0.2075], ["O", "2a", 0.063, 0.7747, 0.0794], ["O", "2a", 0.0823, 0.8736, 0.5573], ["O", "2a", 0.162, 0.5273, 0.3614], ["O", "2a", 0.2507, 0.2705, 0.4657], ["O", "2a", 0.2669, 0.465, 0.7924], ["O", "2a", 0.2802, 0.337, 0.039], ["O", "2a", 0.3351, 0.6137, 0.0411], ["O", "2a", 0.4087, 0.7232, 0.4078], ["O", "2a", 0.4171, 0.9459, 0.0173], ["O", "2a", 0.4879, 0.721, 0.6908], ["O", "2a", 0.4973, 0.962, 0.5481]], "relaxed_in": "r²SCAN", "before_relaxation": {"source": "a measured one from the Crystallography Open Database", "space_group": "P2_1", "cell": {"a": 6.828, "b": 8.706, "c": 8.441, "beta": 100.61}, "sites": [["Ba", "2a", 0.1963, 0, 0.2814], ["Ba", "2a", 0.2455, 0.1389, 0.7632], ["H", "2a", 0.159, 0.8218, 0.624], ["H", "2a", 0.297, 0.5288, 0.727], ["H", "2a", 0.3889, 0.854, 0.0228], ["H", "2a", 0.462, 0.2608, 0.221], ["B", "2a", 0.0717, 0.3537, 0.0576], ["B", "2a", 0.0959, 0.362, 0.3684], ["B", "2a", 0.1409, 0.6327, 0.0528], ["B", "2a", 0.3545, 0.5709, 0.4089], ["B", "2a", 0.3665, 0.4606, 0.962], ["B", "2a", 0.4591, 0.2935, 0.4518], ["O", "2a", 0.0081, 0.5165, 0.034], ["O", "2a", 0.0356, 0.294, 0.2084], ["O", "2a", 0.0648, 0.7745, 0.0808], ["O", "2a", 0.0788, 0.8725, 0.5539], ["O", "2a", 0.1614, 0.5272, 0.3617], ["O", "2a", 0.2514, 0.2695, 0.4657], ["O", "2a", 0.2666, 0.463, 0.7915], ["O", "2a", 0.2794, 0.3351, 0.0388], ["O", "2a", 0.3353, 0.6125, 0.0419], ["O", "2a", 0.4078, 0.7248, 0.4072], ["O", "2a", 0.4179, 0.9449, 0.0167], ["O", "2a", 0.4869, 0.7213, 0.6898], ["O", "2a", 0.4963, 0.963, 0.5476]]}}, "notes_on_the_results": {"notes": ["DFT reaches this structure both by itself and after a learned potential has taken the relaxation's first steps. No distortion of lower symmetry was looked for, except any that an order of spins or orbitals brings, so the crystal may be unstable against one.", "Through its 10 O, Ba1 shares a face with 1 Ba, edges with 2 Ba and 4 B, and corners with 1 Ba and 8 B. Through its 11 O, Ba2 shares a face with 1 Ba, edges with 2 Ba and 7 B, and corners with 1 Ba and 5 B. Through its 3 to 4 O, each B shares edges with 1 to 3 Ba, and corners with 1 to 3 Ba and 2 to 4 B (B–O–B 112 to 127°).", "The relaxed crystal is itself among the listed phases, one from the Materials Project, and the Materials Project or the COD lists a sample in its space group.", "No moments survive from a start with parallel spins.", "The band gap is direct, at Γ."]}, "run_times": {"relaxation_and_ground_state": ["The learned potential PET-MAD, first guess at the structure, which DFT may not use (50 atoms): 26 s on 4 vCPUs (AMD EPYC).", "r²SCAN single point, 3 runs (50 atoms): from 17 s (24 k-points, spin-polarised) to 82 s (90 k-points) on 16 vCPUs, summing to 2.2 min.", "r²SCAN relaxation, 2 runs (50 atoms): 13 s (12 k-points, 8 steps) and 30 s (24 k-points, 7 steps) on 16 vCPUs (AMD EPYC).", "r²SCAN single point with band energies, 2 runs (50 atoms, 24 k-points): 8 s (bands at 5 k-points) and 27 s (bands at 70 k-points) on 16 vCPUs (AMD EPYC).", "Together these used 58 vCPU-minutes."]}}